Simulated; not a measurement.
{"formula": "Sc2RuInC", "space_group": "P4/mmm", "property": "plasma frequency and Fermi velocity", "method": {"name": "r²SCAN", "program": "The DFT code and BoltzTraP2 26.3.1", "known_error": "In our tests on 28 metals, its plasma frequencies missed the measured ones by 13% in the median and were mostly too high, most of all in the magnets Fe and FeSn, at 1.7 and 2.6 times the measured."}, "notes": ["BoltzTraP2 interpolated the bands from 231 irreducible k-points. The sums over the Fermi surface are at 300 K, without spin–orbit coupling. The plasma frequency is Drude's, unscreened. All electrons are taken to have one mean free path λ, which isn't calculated. Correlations that make electrons heavier are left out."], "values": {"plasma_frequency_eV": 4.54, "rms_fermi_velocity_1e5_m_per_s": 5.04, "resistivity_times_mean_free_path_1e-16_ohm_m2": 12.4, "lowest_plasma_frequency_eV": 4.29, "highest_plasma_frequency_eV": 5.01, "resistivity_times_mean_free_path_along_best_axis_1e-16_ohm_m2": 10.1, "resistivity_times_mean_free_path_along_worst_axis_1e-16_ohm_m2": 14.0}, "structure": {"cell": {"a": 4.587, "c": 3.951}, "sites": [["Sc", "2e", 0, 0.5, 0.5], ["Ru", "1a", 0, 0, 0], ["In", "1c", 0.5, 0.5, 0], ["C", "1b", 0, 0, 0.5]], "relaxed_in": "r²SCAN", "starting_structure": "a calculated one from the Alexandria database"}, "ground_state": {"method": "r²SCAN", "program": "dft", "energy_above_hull_meV_per_atom": 12, "magnetic_order": "none"}, "notes_on_the_results": {"notes": ["The plasma frequency is 4.29 eV in the ab plane and 5.01 along c, with a root mean square of 4.54. On their own k-mesh, these sums have 0.52 states per eV and atom at the Fermi level.", "The resistivity times λ is 14.0 × 10⁻¹⁶ Ω m² in the ab plane and 10.1 along c, with a harmonic mean of 12.4."]}, "run_times": {"this_property": ["r²SCAN single point with band energies, 3 runs (5 atoms, 504 k-points): from 9 s (bands at 90 k-points) to 16 s (bands at 320 k-points) on 4 vCPUs (AMD EPYC), summing to 37 s.", "BoltzTraP2, band interpolation and Boltzmann transport, 2 runs (5 atoms, 4 bands): 6 s (90 irreducible k-points) and 6 s (231 irreducible k-points) on 4 vCPUs (AMD EPYC).", "Together these used 3.3 vCPU-minutes."]}}